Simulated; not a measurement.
{"formula": "HfNbRu2", "space_group": "P4/mmm", "property": "electric field gradients and quadrupole couplings", "method": {"name": "r²SCAN", "program": "dft", "known_error": "In our tests on 74 crystals, none a known magnet or with a U, 83 quadrupole couplings lay typically 10% from the measured ones, but small ones can be far off, and in four salts with nearly degenerate d orbitals Fe's Mössbauer splittings were mostly 1.6 to 3 times too large."}, "notes": ["The gradients are for atoms at rest. Vzz is the tensor's principal value of largest size. A coupling is the size of eQVzz/h, for the isotope's tabulated quadrupole moment Q (Stone, IAEA, INDC(NDS)-0833, 2021).", "Spin–orbit coupling is left out, which can move the gradients at and beside Hf. In our tests it moved some heavy elements' by next to nothing, and Bi's in Bi₂Se₃ by over half.", "The gradients are those of the magnetic state, whose order, uneven filling of the orbitals or slight distortion can give a site a gradient or an asymmetry that the structure's symmetry forbids. Where it makes a site's atoms differ, the largest is given. An NQR line leaves out the hyperfine field of that order, which would split it."], "caution": "Some of these results are doubtful; see the notes after them.", "structure": {"cell": {"a": 4.535, "c": 3.167}, "sites": [["Hf", "1a", 0, 0, 0], ["Nb", "1c", 0.5, 0.5, 0], ["Ru", "2e", 0, 0.5, 0.5]], "relaxed_in": "r²SCAN", "starting_structure": "a calculated one from the Alexandria database"}, "values": {"sites": {"Hf": {"Vzz_1e21_V_per_m2": 2.36, "asymmetry": 0.0, "isotope": "177Hf", "quadrupole_coupling_size_MHz": 192, "highest_NQR_line_MHz": 41.2}, "Nb": {"Vzz_1e21_V_per_m2": -0.13, "asymmetry": 0.0, "Vzz_axis": "along c", "isotope": "93Nb", "quadrupole_coupling_size_MHz": 1.0, "highest_NQR_line_MHz": 0.167}, "Ru": {"Vzz_1e21_V_per_m2": 1.75, "asymmetry": 0.0, "isotope": "101Ru", "quadrupole_coupling_size_MHz": 19.5, "highest_NQR_line_MHz": 5.85}}}, "ground_state": {"method": "r²SCAN", "program": "dft", "energy_above_hull_meV_per_atom": 66, "magnetic_order": "ferromagnetic", "kind_of_order_is_decided_in_this_method": false}, "notes_on_the_results": {"notes": ["At Nb, a coarser mesh of k-points changes the gradient by 6%.", "By Löwdin's projections, Nb's d orbitals hold 4.10 electrons, and dxy + dx²−y² − (dxz + dyz)/2 − dz² is +0.01, with z along the axis of Vzz. These counts move charge from anions to cations, so they compare only between sites with like neighbours, and to about 0.03 electron. A positive imbalance makes Vzz more positive, but uneven p orbitals, which aren't counted, often outweigh it.", "At Hf and Ru, a coarser mesh of k-points may change the gradient by up to a quarter, or by 0.04 × 10²¹ V/m² where it is small.", "The remaining notes are on the crystal's structure and ground state.", "The magnetic order is undecided, since the lowest states are too close to rank with confidence. DFT often gives a metal weak moments that the real one lacks, so this one's may not be real."]}, "run_times": {"this_property": ["r²SCAN single point with electric field gradients, 2 runs (4 atoms, spin-polarised): 54 s (5,832 k-points) and 94 s (15,876 k-points) on 16 vCPUs (Intel Xeon).", "r²SCAN single point (4 atoms, 3,328 k-points, spin-polarised): 2.1 min on 4 vCPUs (Intel Xeon).", "Together these used 48 vCPU-minutes."]}}